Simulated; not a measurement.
{"formula": "YRhPtZn", "space_group": "F-43m", "property": "relaxed structure and formation energy", "method": {"name": "r²SCAN", "program": "our DFT code", "known_error": "On alloys and other crystals with few anions or none in our tests, it missed measured formation enthalpies by 0.05 eV per atom and volumes by 1.5% on average. Its competing phases and elements may have used any of our builds. Put on one zero, their energies agreed within 0.13 meV per atom in nine of ten, but about one magnetic run in fifty ended in another state."}, "notes": ["A learned potential took the relaxation's first steps, and DFT finished it. No distortion of lower symmetry was looked for, except any that an order of spins or orbitals brings, so the crystal may be unstable against one.", "The values with spin–orbit coupling rest on a further run, with no atom moved. All the others leave it out. In our tests on six compounds, our DFT code and VASP differed by 0.01 eV per atom on average in the coupling's effect on the formation energy.", "The hull is built from a list of measured and predicted phases of these elements, in the same method. Most of those were relaxed by a learned potential and then loosely by DFT, which in a few left the potential's cell as it was.", "In our tests the cohesive energies of 22 transition metals missed by 0.4 eV per atom on average, and a compound carries its elements' errors in proportion.", "The states at the Fermi level are averaged over about 0.1 eV.", "The formation energy is relative to hcp Y (ferromagnetic in r²SCAN, unlike the real metal; the moments lower that metal by about 40 meV per Y atom), fcc Rh, fcc Pt and hcp Zn.", "Our list of phases has no other structure of this formula, so none was compared."], "values": {"formation_energy_eV_per_atom": -0.775, "energy_above_hull_meV_per_atom": 119, "cohesive_energy_eV_per_atom": 4.95, "band_gap_eV": 0.0, "states_at_fermi_level_per_eV_per_atom": 0.54, "unenhanced_sommerfeld_coefficient_mJ_per_K2_per_mol_of_atoms": 1.26, "density_g_per_cm3": 11.03, "volume_Å3_per_atom": 17.03, "magnetic_order": "none", "formation_energy_with_spin_orbit_eV_per_atom": -0.756, "band_gap_with_spin_orbit_eV": 0.0, "states_at_fermi_level_with_spin_orbit_per_eV_per_atom": 0.44, "dimensions_of_bonding": 3, "is_polar": false, "nearest_neighbours_Å": {"Rh–Zn": 2.81, "Y–Pt": 2.81, "Y–Rh": 2.81}, "neighbours": {"Y": "4 Rh at 2.81 Å, 4 Pt at 2.81 Å and 6 Zn at 3.24 Å", "Rh": "4 Zn at 2.81 Å, 4 Y at 2.81 Å and 6 Pt at 3.24 Å", "Pt": "4 Y at 2.81 Å, 4 Zn at 2.81 Å and 6 Rh at 3.24 Å", "Zn": "4 Rh at 2.81 Å, 4 Pt at 2.81 Å and 6 Y at 3.24 Å"}, "lowest_mixture_of_other_formulas": [{"formula": "Rh3Zn4", "space_group": "R-3", "share_of_atoms": 0.398, "formation_energy_eV_per_atom": -0.451, "structure_is_from": "Alexandria"}, {"formula": "YPt", "space_group": "Pnma", "share_of_atoms": 0.352, "formation_energy_eV_per_atom": -1.351, "structure_is_from": "the Materials Project"}, {"formula": "Y6Pt13Zn4", "space_group": "Im-3m", "share_of_atoms": 0.131, "formation_energy_eV_per_atom": -1.118, "structure_is_by_analogy": true}, {"formula": "YRh2", "space_group": "Fd-3m", "share_of_atoms": 0.119, "formation_energy_eV_per_atom": -0.774, "structure_is_from": "the Materials Project"}], "energy_above_that_mixture_meV_per_atom": 119}, "structure": {"cell": {"a": 6.483}, "sites": [["Y", "4a", 0, 0, 0], ["Rh", "4c", 0.25, 0.25, 0.25], ["Pt", "4d", 0.75, 0.75, 0.75], ["Zn", "4b", 0.5, 0.5, 0.5]], "relaxed_in": "r²SCAN", "before_relaxation": {"source": "a calculated one from the Alexandria database", "space_group": "F-43m", "cell": {"a": 6.54}, "sites": [["Y", "4a", 0, 0, 0], ["Rh", "4c", 0.25, 0.25, 0.25], ["Pt", "4d", 0.75, 0.75, 0.75], ["Zn", "4b", 0.5, 0.5, 0.5]]}}, "notes_on_the_results": {"notes": ["No lower state came from starting with parallel or opposed spins. The first, coarse run had moments, which died in the relaxation."]}, "run_times": {"relaxation_and_ground_state": ["The learned potential PET-MAD, first guess at the structure, which DFT may not use (4 atoms): 10 s on 4 vCPUs (AMD EPYC).", "Our DFT code, r²SCAN single point, 7 runs: from 4 s (4 atoms, 8×8×8 k-mesh, light settings) to 28 s (8 atoms, 256 k-points, spin-polarised, light settings) on 4 vCPUs, summing to 78 s.", "Our DFT code, r²SCAN relaxation, 3 runs (4 atoms, 4 steps): from 10 s (8×8×8 k-mesh, spin-polarised) to 13 s (15×15×15 k-mesh) on 4 vCPUs (AMD EPYC), summing to 34 s.", "Our DFT code, r²SCAN single point with band energies (4 atoms, 9×9×9 k-mesh, bands at 108 k-points): 15 s on 4 vCPUs (Intel Xeon).", "Our DFT code, r²SCAN single point with density of states (4 atoms, 2,000 k-points): 10 s on 4 vCPUs (AMD EPYC).", "Our DFT code, r²SCAN+SOC single point with density of states (4 atoms, 2,000 k-points): 14 s on 16 vCPUs (Intel Xeon).", "Together these used 14 vCPU-minutes."]}}